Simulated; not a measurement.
{"formula": "Tl2MgNpSe4", "space_group": "P2/m", "property": "relaxed structure and formation energy", "method": {"name": "r²SCAN+rVV10", "program": "dft", "known_error": "On compounds of Pa to Cm in our tests, with or without rVV10, it missed over 50 measured formation enthalpies by 0.07 to 0.08 eV per atom and 147 volumes by 2.2% on average."}, "notes": ["A learned potential took the relaxation's first steps, and DFT finished it. No distortion of lower symmetry was looked for, except any that an order of spins or orbitals brings, so the crystal may be unstable against one.", "The values with spin–orbit coupling rest on a further run, with no atom moved and the spins started along c. All the others leave it out. With Pa to Cm we haven't tested the coupling's effect on the formation energy against measurement, and it can differ much between functionals and between programs.", "The hull is built from a list of measured and predicted phases of these elements, in the same method. Most of those were relaxed by a learned potential and then loosely by DFT, which in a few left the potential's cell as it was.", "In our tests the cohesive energies of Th to Cm missed by up to 1 eV per atom.", "Without spin–orbit coupling, which lowers free atoms of Tl, Pb, Bi and Po, the cohesive energy is too high.", "A label such as Tl1 counts that element's sites, in the structure's order.", "Our list of phases has no other structure of this formula, so none was compared.", "A partly filled 5f shell has several states in r²SCAN, and a calculation can end in one that is up to 0.1 eV per atom above the lowest, with another gap and another ranking of the magnetic orders.", "The moments on neptunium are the spins alone, without the orbital moment, which opposes the spin and is usually as large or larger. The real moments on neptunium, and their order, may be quite different, or they may vanish.", "Neptunium has no stable isotope, so this crystal is radioactive.", "r²SCAN+rVV10 can choose the wrong magnetic order, or give one to a crystal that really has none."], "values": {"formation_energy_eV_per_atom": -1.153, "energy_above_hull_meV_per_atom": 19, "cohesive_energy_eV_per_atom": 3.93, "band_gap_eV": 0.79, "gap_is_direct": false, "least_direct_gap_eV": 1.0, "density_g_per_cm3": 7.46, "volume_Å3_per_atom": 27.42, "magnetic_order": "antiferromagnetic", "kind_of_order_is_decided_in_this_method": true, "net_moment_μB_per_formula_unit": 0.0, "formation_energy_with_spin_orbit_eV_per_atom": -1.112, "band_gap_with_spin_orbit_eV": 0.72, "dimensions_of_bonding": 3, "is_polar": false, "nearest_neighbours_Å": {"Mg–Se": 2.79, "Np–Se": 2.79, "Tl–Se": 3.25}, "neighbours": {"Tl1": "6 Se (4 at 3.25 and 2 at 3.28 Å) [TlSe₆ octahedron, angles 75 to 105°]", "Tl2": "6 Se (2 at 3.26 and 4 at 3.32 Å) [TlSe₆ octahedron, angles 76 to 104°]", "Mg": "6 Se at 2.79 Å [MgSe₆ octahedron, angles 85 to 95°]", "Np": "6 Se (2 at 2.79 and 4 at 2.85 Å) [NpSe₆ octahedron]", "Se1": "1 Np at 2.79 Å, 2 Mg at 2.79 Å and 3 Tl (1 at 3.28 and 2 at 3.32 Å)", "Se2": "1 Mg at 2.79 Å, 2 Np at 2.85 Å and 3 Tl (2 at 3.25 and 1 at 3.26 Å)"}, "lowest_mixture_of_other_formulas": [{"formula": "Tl4NpSe4", "space_group": "C2/m", "share_of_atoms": 0.562, "formation_energy_eV_per_atom": -0.881, "structure_is_from": "Alexandria"}, {"formula": "MgSe", "space_group": "Fm-3m", "share_of_atoms": 0.25, "formation_energy_eV_per_atom": -1.473, "structure_is_from": "the Materials Project"}, {"formula": "NpSe2", "space_group": "Pbcm", "share_of_atoms": 0.188, "formation_energy_eV_per_atom": -1.643, "structure_is_by_analogy": true}], "energy_above_that_mixture_meV_per_atom": 19}, "structure": {"cell": {"a": 6.928, "b": 4.116, "c": 8.049, "beta": 107.12}, "sites": [["Tl", "1a", 0, 0, 0], ["Tl", "1e", 0.5, 0.5, 0], ["Mg", "1f", 0, 0.5, 0.5], ["Np", "1g", 0.5, 0, 0.5], ["Se", "2m", 0.23, 0, 0.6969], ["Se", "2n", 0.261, 0.5, 0.2942]], "relaxed_in": "r²SCAN+rVV10", "before_relaxation": {"source": "a calculated one from the Alexandria database", "space_group": "P2/m", "cell": {"a": 7.012, "b": 4.149, "c": 8.114, "beta": 107.27}, "sites": [["Tl", "1a", 0, 0, 0], ["Tl", "1e", 0.5, 0.5, 0], ["Mg", "1f", 0, 0.5, 0.5], ["Np", "1g", 0.5, 0, 0.5], ["Se", "2m", 0.2298, 0, 0.6945], ["Se", "2n", 0.2658, 0.5, 0.2969]]}}, "notes_on_the_results": {"notes": ["Through its 6 Se, Tl1 shares edges with 6 Tl, 4 Mg and 2 Np, and corners with 6 Np. Through its 6 Se, Tl2 shares edges with 6 Tl, 2 Mg and 4 Np, and corners with 6 Mg. Through its 6 Se, Mg shares edges with 6 Tl, 2 Mg and 4 Np, and corners with 6 Tl. Through its 6 Se, Np shares edges with 6 Tl, 4 Mg and 2 Np, and corners with 6 Tl.", "The formation energy is relative to hcp Tl, hcp Mg, α-Np and trigonal Se.", "Its gap is called direct or indirect in the zone of the magnetic cell, which is twice as large as the crystal's primitive cell and folds its bands. r²SCAN puts the filled 5f levels of neptunium too high and the empty ones too low, so the real gap may be much wider than r²SCAN's.", "Spin–orbit coupling changes the gap by at most a third, and on average narrows the direct gaps by under a third of the least one, so the bands are taken not to be inverted by it."]}, "run_times": {"relaxation_and_ground_state": ["The learned potential PET-OMat, first guess at the structure, which DFT may not use (8 atoms): 7 s on 4 vCPUs (AMD EPYC).", "r²SCAN+rVV10 single point, 5 runs (8 atoms, spin-polarised): from 2.6 min (100 k-points, light settings) to 8.6 min (96 k-points, light settings) on 4 vCPUs (Intel Xeon), summing to 25 min.", "r²SCAN+rVV10 single point, 8 runs (spin-polarised): from 31 s (16 atoms, 48 k-points, light settings) to 4.8 min (8 atoms, 256 k-points) on 16 vCPUs, summing to 13 min.", "r²SCAN+rVV10 relaxation, 4 runs (spin-polarised): from 2.2 min (16 atoms, 105 k-points, 4 steps) to 4.5 min (8 atoms, 210 k-points, 2 steps) on 16 vCPUs, summing to 13 min.", "r²SCAN+rVV10 single point with band energies, 4 runs (16 atoms, spin-polarised): from 61 s (24 k-points, bands at 12 k-points) to 2.9 min (105 k-points, bands at 122 k-points) on 16 vCPUs, summing to 7.7 min.", "r²SCAN+rVV10+SOC single point with band energies, 2 runs (16 atoms, 24 k-points): 14 min (bands at 12 k-points) and 45 min (with a search for the band edges over many further k-points) on 16 vCPUs (Intel Xeon).", "Together these used 26 vCPU-hours."]}}